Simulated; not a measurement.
{"formula": "Au2GeTe2", "space_group": "P2_1/c", "property": "Mössbauer parameters", "of": {"nucleus": "197Au"}, "method": {"name": "r²SCAN+rVV10", "program": "dft", "known_error": "Those of linear gold(I) were 11 to 38% too small, and those of square-planar gold(III) up to 1.9 mm/s off, most of all where the measured one is near zero."}, "notes": ["Spin–orbit coupling is left out, which can move the gradients at and beside Au and Te. In our tests it moved some heavy elements' by next to nothing, and Bi's in Bi₂Se₃ by over half.", "The remaining notes are on the crystal's structure and ground state.", "Without spin–orbit coupling, a narrow gap in r²SCAN+rVV10 of a compound of Sb, Te, Hg or Tl can be too wide as well as too narrow."], "caution": "The crystal's structure or ground state is in some doubt; see the notes after the results.", "values": {"sites": {"Au1": {"isomer_shift_mm_per_s": null, "quadrupole_splitting_mm_per_s": -3.79, "Vzz_1e21_V_per_m2": -32.6, "asymmetry": 0.79, "Vzz_axis": "at 86° to its shortest bond (to Ge)"}, "Au2": {"isomer_shift_mm_per_s": null, "quadrupole_splitting_mm_per_s": 2.81, "Vzz_1e21_V_per_m2": 24.7, "asymmetry": 0.66, "Vzz_axis": "at 53° to its shortest bond (to Ge)"}}}, "structure": {"cell": {"a": 9.604, "b": 7.667, "c": 7.869, "beta": 98.36}, "sites": [["Au", "4e", -0.0275, 0.0919, 0.1615], ["Au", "4e", 0.2734, 0.0594, 0.4774], ["Ge", "4e", 0.2162, 0.7533, 0.06], ["Te", "4e", 0.1732, 0.178, 0.7506], ["Te", "4e", 0.4116, 0.7998, 0.3423]], "relaxed_in": "r²SCAN+rVV10", "starting_structure": "a calculated one from the Alexandria database"}, "ground_state": {"method": "r²SCAN+rVV10", "program": "dft", "energy_above_hull_meV_per_atom": 109, "magnetic_order": "none"}, "notes_on_the_results": {"notes": ["The parameters are for atoms at rest. Velocities are for the γ ray of 77.3 keV. The splitting has the sign of eQVzz, for the ground level's tabulated quadrupole moment Q of +547 mb (Stone, IAEA, INDC(NDS)-0833, 2021). A site's number counts its element's sites in the structure's order.", "At Au1 the isomer shift comes out as +2.01 mm/s.", "At Au2 the isomer shift comes out as +1.71 mm/s.", "By Löwdin's projections in the DFT code, Au1's d orbitals hold 9.71 electrons, and dxy + dx²−y² − (dxz + dyz)/2 − dz² is +0.09, with z along the axis of Vzz; Au2's d orbitals hold 9.66 electrons, and dxy + dx²−y² − (dxz + dyz)/2 − dz² is −0.10, with z along the axis of Vzz. These counts move charge from anions to cations, so they compare only between sites with like neighbours, and to about 0.03 electron. A positive imbalance makes Vzz more positive, but uneven p orbitals, which aren't counted, often outweigh it.", "The isomer shift is against a source in Pt, from the density at the nucleus by a straight line that is fitted to the measured shifts of 12 sites. It misses those by nearly a fifth of their range, so the shift isn't given as a value.", "The remaining notes are on the crystal's structure and ground state.", "The crystal's relaxation moved far from the starting structure.", "The ground state's band edges weren't searched for again with spin–orbit coupling, so its gap with that may be too wide."]}, "run_times": {"this_property": ["r²SCAN+rVV10 single point with electric field gradients (20 atoms, 72 k-points): 39 s on 4 vCPUs (Intel Xeon).", "r²SCAN+rVV10 single point (20 atoms, 72 k-points): 56 s on 16 vCPUs (Intel Xeon).", "Together these used 18 vCPU-minutes."]}}